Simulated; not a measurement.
{"formula": "MgGa12Al6", "space_group": "R-3m", "property": "orbital make-up of the electronic states", "method": {"name": "r²SCAN, with Löwdin's projections of the states", "program": "our DFT code", "known_error": "In our tests on 61 crystals, our DFT code and VASP agreed within 0.05 eV on a centre and 1 point on a share nine times in ten, but another choice of orbitals often changes a share by 10 to 60% of itself, and typically moves a centre by 0.1 eV, or by 0.3 for an early metal's d and 0.7 for a metal's p."}, "notes": ["Our DFT code projects the states on free atoms' orbitals, made orthogonal by Löwdin's method, and our own script averages over energy, so counts and shares are approximate.", "A shell's centre is the mean energy of the middle 80% of its filled states, over all its element's atoms, and its marks are the means around their 10% and 90% points. Its count includes its share of the bonds, so a formally empty shell has one too.", "Energies are from the Fermi level, and states are counted down to −17 eV. A shell may have gaps between its marks, so its centre is a mean and needn't be a level. Weight in a distant band can pull a mark far out, and the centre too.", "Densities of states are of both spins, and are converged to about 5%, except beside narrow peaks and in dips. Those at the Fermi level are averaged over about 0.1 eV, so beside a steep edge they take in its tail.", "The rest of the states lies in shells that aren't named, such as most elements' outer s, or in no orbital, as between the atoms. Most metals' empty p shells aren't projected on, so their neighbours' counts and shares take in part of that weight."], "structure": {"cell": {"a": 11.937, "c": 8.475}, "sites": [["Mg", "3a", 0, 0, 0], ["Ga", "18g", 0.3892, 0, 0.5], ["Ga", "18h", 0.0801, 0.9199, 0.2729], ["Al", "18h", 0.1327, 0.8673, 0.5625]], "relaxed_in": "r²SCAN", "starting_structure": "a calculated one from the Alexandria database"}, "values": {"filled_shells": {"Ga 4s": {"electrons_per_atom": 1.2, "centre_eV": -5.83, "lower_mark_eV": -10.1, "upper_mark_eV": -1.3}, "Ga 4p": {"electrons_per_atom": 2.0, "centre_eV": -3.82, "lower_mark_eV": -8.8, "upper_mark_eV": -0.6}, "Al 3p": {"electrons_per_atom": 1.9, "centre_eV": -4.63, "lower_mark_eV": -9.4, "upper_mark_eV": -0.9}}, "states_at_the_fermi_level_per_eV_per_atom": 0.34, "mean_states_per_eV_per_atom_in_ranges_from_the_fermi_level": {"−1.5 to 0 eV": 0.36, "−0.3 to 0 eV": 0.34, "0 to 0.3 eV": 0.37, "0 to 1.5 eV": 0.37}, "shares_at_the_fermi_level_percent": {"Ga 4p": 55, "Al 3p": 17, "Ga 4s": 15, "the rest": 13}, "states_at_the_fermi_level_per_eV_per_atom_of_its_element": {"Ga 4s": 0.079, "Ga 4p": 0.3, "Al 3p": 0.18}}, "ground_state": {"method": "r²SCAN", "program": "our DFT code", "energy_above_hull_meV_per_atom": 100, "magnetic_order": "none"}, "notes_on_the_results": {"notes": ["Within 1.5 eV of the Fermi level the density of states, per eV and atom and averaged over about 0.1 eV, is highest (0.41) at +0.35 eV. Within 1.5 eV of the Fermi level it is lowest (0.33) at −1.40 eV."]}, "run_times": {"this_property": ["Our DFT code, r²SCAN single point with density of states (19 atoms, 6×6×6 k-mesh, 10×10×10 k-mesh for the density of states): 48 s on 16 vCPUs (Intel Xeon)."]}}